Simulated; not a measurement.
{"formula": "Sn3GeTe4", "space_group": "P4/mmm", "property": "phonon-limited electrical resistivity", "method": {"name": "An attempt at harmonic phonons and their coupling to the electrons by linear response in PBEsol, with spin–orbit coupling", "program": "dft", "known_error": "In our tests on 16 heavy metals it gave 0.6 to 1.3 times the measured resistivities, and typically 0.85 times."}, "notes": ["The second relaxation and the linear response have no dispersion forces.", "The second relaxation has no spin–orbit coupling.", "It's in PBEsol since we don't run r²SCAN's linear response with spin–orbit coupling."], "caution": "The crystal's structure or ground state is in some doubt; see the notes after the results.", "values": {"resistivity_300K_microohm_cm": null}, "structure": {"cell": {"a": 4.416, "c": 12.463}, "sites": [["Sn", "1a", 0, 0, 0], ["Sn", "2h", 0.5, 0.5, 0.2531], ["Ge", "1b", 0, 0, 0.5], ["Te", "1c", 0.5, 0.5, 0], ["Te", "1d", 0.5, 0.5, 0.5], ["Te", "2g", 0, 0, 0.2581]], "relaxed_in": "r²SCAN+rVV10", "starting_structure": "a calculated one from the Alexandria database"}, "ground_state": {"method": "r²SCAN+rVV10", "program": "dft", "energy_above_hull_meV_per_atom": 31, "magnetic_order": "none"}, "notes_on_the_results": {"notes": ["No value is given. In PBEsol it has an imaginary harmonic phonon, of 9.8i meV at Γ. The crystal may distort, or be held by its atoms' own motion, or the functional may be wrong. Over the two modes of that frequency, Ge has 77% of the atoms' mean square displacement and Te 21%. That displacement is 100% in the plane of a and b. Of the mean square motion between Ge and its nearest neighbours (Te), 39% is along the bonds and the rest across them. For the linear response, the crystal was first relaxed again in PBEsol, where its volume is 1.9% smaller.", "The remaining notes are on the crystal's structure and ground state.", "The ground state's bands, in r²SCAN+rVV10, touch or overlap only slightly, and that functional can close a real gap."]}, "run_times": {"this_property": ["PBEsol single point, 3 runs (8 atoms): from 4 s (36 k-points) to 23 s (384 k-points) on 4 vCPUs, summing to 35 s.", "PBEsol relaxation (8 atoms, 100 k-points, 4 steps): 20 s on 4 vCPUs (Intel Xeon).", "PBEsol+SOC DFPT electron–phonon coupling with its ground state, Boltzmann resistivity and Eliashberg equations, stopped early after an imaginary phonon (8 atoms, 243 k-points, 9-point q-mesh): 24 min on 60 vCPUs (Intel Xeon).", "Together these used 24 vCPU-hours."]}}